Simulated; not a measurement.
{"material": "amorphous SiO₂/largely crystalline HfO₂ with an oxide layer of 75% Al and 25% W", "family": "dipole layers between amorphous silica and largely crystalline hafnia", "design": {"dopant": "W", "codopant": "Al", "share": 75}, "added_cations_1e14_per_cm2": {"Al": 5.44, "W": 1.81}, "method": "Learned potentials made this structure. NEP89 quenched the two films, and PET-MAD relaxed them, and then, with every mass set to 25 u, melted the middle of the stack at 5000 K, held it at 3200 K for 4.5 ps, cooled it to 1400 K in 9 ps and then to 100 K, and relaxed it. r²SCAN at 500 eV (PAW, Γ point, dipole correction) then relaxed it for up to 12 steps, towards 0.12 eV/Å. Atoms tagged 0 stayed where the potentials put them, and those tagged 2 moved as one body. The undoped stacks' and crystalline oxides' values were calculated beforehand in the DFT code, with the same PAW files. A threshold shift is the vacuum step of a blank, which is the same stack with a layer of HfO₂, less this stack's.", "check_against_measurements": "This method missed its check: for six elements, differences between mean shifts were 0.32 V off, where 0.25 was allowed and predicting no change gives 0.44. That supports a large change's direction, and not its size. The other quantities are unchecked. Measured with Al alone, in other stacks: +40 mV for each 10¹⁴/cm² (Suarez-Segovia et al., IEEE Electron Device Letters), and +0.12 V for 0.56 nm of its oxide (Zheng et al., IEEE Transactions on Electron Devices, 2022). No measured shift was compared for W.", "limits": "There is no silicon channel, gate metal or fixed charge, and the layer was put at the interface by hand. The potentials have no explicit long-range electrostatics. PET-MAD's energies favour large dipoles more than r²SCAN's do, so it probably exaggerates differences between layers. The slab's free faces can set its gap. The melt's height is fixed by an assumed volume for each oxide, which the added thickness mostly repeats.", "note": "This is one small glass. Its step scatters from glass to glass by 0.6 to 1.2 V, depending on the layer, so only the mean of many is a prediction. A state's shares are as the DFT code divides it among the atoms, and another division would give other shares.", "zero_of_the_shifts": "The blank only adds HfO₂ to HfO₂, which should shift nothing, yet its vacuum step lies 0.26 ± 0.05 V from that of the stack with no layer, for an unknown cause. So the zero of these shifts is unsure by about that much, and those from the blank were mostly more negative than the measured ones.", "threshold_shift_of_all_cells_V": {"mean": 0.065, "standard_error": 0.077, "cells": 125, "mean_from_the_stack_with_no_layer": 0.329}, "r2SCAN": {"vacuum_step_hafnia_less_silica_eV": -0.714, "slab_gap_eV": 2.471, "highest_filled_state_shares": {"O": 0.95, "Si": 0.0, "Hf": 0.05, "Al": 0.0, "W": 0.0}, "lowest_empty_state_shares": {"O": 0.4, "Si": 0.0, "Hf": 0.02, "Al": 0.01, "W": 0.56}, "threshold_shift_V": -0.976, "largest_force_left_eV_per_angstrom": 0.117, "dopants": {"Al": {"effective_coordination_number": 3.92, "oxygen_bond_angstrom": 1.768, "share_of_its_oxygens_on_Si": 0.06, "share_of_its_oxygens_on_Hf": 0.62}, "W": {"effective_coordination_number": 4.32, "oxygen_bond_angstrom": 1.826, "share_of_its_oxygens_on_Si": 0.0, "share_of_its_oxygens_on_Hf": 0.67}}, "Si_O_Si_bridges": 47, "oxygens_on_one_Si": 2, "O_O_bonds": 0}, "structure_from_the_learned_potentials": {"cell_angstrom": [10.5, 10.5, 29.0], "elements": "O O O O O O O O O Si O O Si Si O Si Si Si O O O O O O O Si O O O O O Si O O O O O O O O O O Si Si Si O Si O O O Si O O O Si Si O O Si Si Si O Si O Si Si O O Si O Si Si O Hf O O O O O O O Hf Hf O O O Hf Hf O Hf O O O Hf Hf O Hf O O O Hf O O O O O O Hf O O O O Hf O O Hf O Hf Hf O O O O Hf O Hf O O O O O Hf O Hf Hf O Hf Hf O Hf O Hf O O O O Al O O Al Al W Al O O O O Al Al W O O O O O O O", "tags": "10010001001010111010110111011000110111100011001000000010111011111011000022212112122111212112221111111212121121222111112212211211122222122122212211111111111111111111111", "positions_angstrom": [[2.354, 2.402, 10.179], [7.977, 2.748, 6.86], [0.426, 9.484, 7.442], [4.998, 10.092, 13.322], [2.584, 2.646, 5.732], [4.185, 0.449, 6.194], [9.515, 9.741, 5.256], [1.647, 5.69, 9.937], [2.039, 4.202, 7.759], [7.746, 1.691, 8.056], [0.221, 9.649, 12.179], [6.371, 1.012, 7.599], [2.664, 1.025, 9.417], [0.568, 9.525, 5.816], [5.509, 4.647, 12.792], [5.298, 5.061, 9.622], [1.222, 5.445, 11.502], [9.56, 9.828, 8.23], [6.572, 10.4, 10.215], [1.297, 8.131, 5.318], [8.47, 6.233, 10.076], [4.238, 0.719, 9.567], [8.597, 4.931, 5.618], [8.613, 8.289, 11.78], [7.604, 2.176, 9.613], [2.237, 2.612, 11.785], [0.085, 3.268, 6.23], [7.552, 6.173, 12.544], [5.632, 6.236, 10.707], [8.351, 9.051, 7.475], [9.152, 0.88, 8.06], [5.559, 10.349, 6.852], [3.7, 2.794, 12.493], [10.242, 6.079, 11.887], [2.138, 6.81, 7.494], [1.92, 10.314, 10.231], [9.678, 9.46, 9.774], [6.303, 2.126, 11.908], [1.204, 3.847, 11.898], [9.245, 4.48, 8.202], [2.243, 1.184, 7.885], [7.773, 6.522, 7.57], [8.768, 6.689, 11.586], [4.402, 8.926, 12.408], [9.147, 3.828, 6.694], [1.614, 5.299, 5.436], [5.14, 3.288, 11.946], [8.038, 7.598, 5.233], [1.598, 0.23, 5.483], [6.657, 4.666, 8.829], [1.607, 3.85, 6.24], [4.051, 5.562, 8.752], [10.165, 6.702, 6.599], [6.602, 9.758, 5.712], [7.222, 1.233, 10.887], [1.216, 6.734, 6.159], [1.724, 1.215, 12.435], [1.727, 0.341, 18.017], [5.159, 9.891, 9.628], [2.69, 1.112, 6.315], [5.945, 6.137, 12.29], [2.746, 9.145, 12.546], [9.335, 9.658, 11.338], [4.63, 8.885, 10.793], [1.692, 10.2, 11.842], [8.066, 5.465, 8.75], [4.874, 3.726, 10.413], [8.518, 0.545, 11.622], [8.619, 6.443, 6.197], [5.19, 9.317, 8.084], [2.451, 5.576, 8.507], [8.099, 9.102, 5.863], [5.503, 3.918, 21.95], [4.034, 7.418, 23.337], [2.738, 2.171, 23.712], [4.082, 2.258, 19.308], [5.18, 9.168, 23.763], [6.723, 5.653, 20.134], [9.738, 0.172, 19.376], [8.033, 3.919, 21.76], [4.088, 9.26, 19.565], [6.62, 5.668, 22.241], [1.369, 2.171, 22.237], [1.712, 2.22, 20.129], [7.202, 6.558, 17.827], [1.503, 5.667, 20.126], [1.37, 9.17, 22.235], [0.328, 6.016, 18.5], [10.431, 2.168, 23.764], [0.338, 9.35, 18.467], [9.69, 6.498, 16.602], [2.739, 9.172, 23.71], [2.737, 5.674, 23.711], [4.033, 0.418, 23.34], [7.853, 3.809, 19.616], [2.799, 2.567, 16.467], [2.68, 3.898, 19.559], [1.706, 7.531, 18.112], [1.246, 4.288, 17.995], [6.128, 9.308, 15.78], [3.062, 0.513, 19.548], [2.784, 7.42, 21.753], [1.574, 9.247, 20.124], [5.178, 5.667, 23.762], [6.383, 3.767, 18.158], [7.988, 5.671, 23.716], [6.933, 2.066, 20.181], [4.584, 0.257, 15.275], [0.253, 3.92, 21.951], [7.093, 9.09, 19.996], [0.254, 7.42, 21.95], [10.432, 9.17, 23.763], [9.284, 7.419, 23.343], [7.412, 0.816, 17.45], [0.29, 2.237, 16.249], [5.42, 5.542, 18.471], [6.59, 6.476, 15.332], [4.751, 2.516, 17.325], [4.032, 3.917, 23.341], [8.034, 0.419, 21.758], [9.899, 7.738, 19.32], [7.99, 2.171, 23.717], [8.035, 7.418, 21.758], [8.775, 2.377, 16.627], [4.042, 5.92, 19.815], [6.621, 2.17, 22.242], [3.923, 4.355, 17.826], [4.277, 0.528, 17.297], [1.197, 7.549, 14.636], [2.783, 0.42, 21.754], [5.505, 0.42, 21.95], [9.286, 0.418, 23.341], [0.255, 0.419, 21.946], [1.369, 5.671, 22.237], [2.992, 7.666, 19.693], [5.18, 2.168, 23.767], [6.621, 9.169, 22.24], [7.856, 0.403, 19.477], [5.507, 7.418, 21.949], [9.283, 3.919, 23.344], [7.989, 9.172, 23.715], [8.012, 7.294, 19.586], [2.781, 3.92, 21.756], [10.431, 5.67, 23.765], [2.286, 6.086, 12.513], [8.642, 9.101, 17.58], [2.053, 6.011, 14.222], [5.428, 1.986, 15.474], [5.108, 7.448, 12.997], [1.439, 3.691, 16.35], [8.011, 5.861, 16.389], [4.922, 7.199, 15.475], [1.736, 1.157, 16.466], [8.689, 8.538, 15.03], [4.682, 7.062, 17.218], [0.548, 9.241, 16.314], [3.772, 5.992, 14.912], [1.982, 9.043, 15.218], [10.208, 7.826, 15.598], [7.868, 9.806, 16.108], [8.55, 0.73, 15.253], [2.429, 0.239, 15.125], [9.007, 2.652, 18.541], [9.148, 5.366, 19.363], [1.276, 4.794, 15.092], [3.719, 8.623, 15.262], [8.26, 4.164, 16.102]]}, "structure_after_r2SCAN": {"cell_angstrom": [10.5, 10.5, 29.0], "elements": "O O O O O O O O O Si O O Si Si O Si Si Si O O O O O O O Si O O O O O Si O O O O O O O O O O Si Si Si O Si O O O Si O O O Si Si O O Si Si Si O Si O Si Si O O Si O Si Si O Hf O O O O O O O Hf Hf O O O Hf Hf O Hf O O O Hf Hf O Hf O O O Hf O O O O O O Hf O O O O Hf O O Hf O Hf Hf O O O O Hf O Hf O O O O O Hf O Hf Hf O Hf Hf O Hf O Hf O O O O Al O O Al Al W Al O O O O Al Al W O O O O O O O", "tags": "10010001001010111010110111011000110111100011001000000010111011111011000022212112122111212112221111111212121121222111112212211211122222122122212211111111111111111111111", "positions_angstrom": [[2.356, 2.37, 10.178], [7.977, 2.748, 6.86], [0.426, 9.484, 7.442], [5.029, 10.009, 13.222], [2.584, 2.646, 5.732], [4.185, 0.449, 6.194], [9.515, 9.741, 5.256], [1.619, 5.666, 9.91], [2.039, 4.202, 7.759], [7.746, 1.691, 8.056], [0.231, 9.611, 12.166], [6.371, 1.012, 7.599], [2.663, 0.995, 9.417], [0.568, 9.525, 5.816], [5.554, 4.59, 12.776], [5.293, 5.037, 9.618], [1.231, 5.39, 11.475], [9.56, 9.828, 8.23], [6.57, 10.369, 10.214], [1.297, 8.131, 5.318], [8.509, 6.221, 10.066], [4.234, 0.689, 9.584], [8.597, 4.931, 5.618], [8.613, 8.265, 11.765], [7.596, 2.159, 9.616], [2.222, 2.575, 11.779], [0.085, 3.268, 6.23], [7.597, 6.114, 12.518], [5.659, 6.193, 10.701], [8.351, 9.051, 7.475], [9.152, 0.88, 8.06], [5.559, 10.349, 6.852], [3.679, 2.8, 12.483], [10.282, 6.075, 11.89], [2.138, 6.81, 7.494], [1.913, 10.277, 10.209], [9.675, 9.45, 9.769], [6.282, 2.079, 11.897], [1.157, 3.79, 11.862], [9.245, 4.48, 8.202], [2.243, 1.184, 7.885], [7.773, 6.522, 7.57], [8.804, 6.669, 11.578], [4.416, 8.832, 12.348], [9.147, 3.828, 6.694], [1.614, 5.299, 5.436], [5.133, 3.251, 11.933], [8.038, 7.598, 5.233], [1.598, 0.23, 5.483], [6.657, 4.666, 8.829], [1.607, 3.85, 6.24], [4.051, 5.562, 8.752], [10.165, 6.702, 6.599], [6.602, 9.758, 5.712], [7.219, 1.203, 10.884], [1.216, 6.734, 6.159], [1.751, 1.158, 12.42], [1.753, 0.098, 17.885], [5.158, 9.863, 9.628], [2.69, 1.112, 6.315], [5.99, 6.075, 12.274], [2.758, 9.061, 12.49], [9.339, 9.636, 11.338], [4.638, 8.8, 10.735], [1.708, 10.145, 11.823], [8.066, 5.465, 8.75], [4.873, 3.698, 10.4], [8.52, 0.522, 11.616], [8.619, 6.443, 6.197], [5.19, 9.317, 8.084], [2.451, 5.576, 8.507], [8.099, 9.102, 5.863], [5.497, 3.671, 21.808], [4.027, 7.172, 23.196], [2.732, 1.925, 23.571], [4.09, 2.03, 19.207], [5.174, 8.921, 23.621], [6.732, 5.4, 19.996], [9.746, -0.063, 19.223], [8.027, 3.673, 21.618], [4.092, 9.017, 19.451], [6.614, 5.421, 22.099], [1.363, 1.925, 22.096], [1.706, 1.982, 19.98], [7.256, 6.286, 17.708], [1.516, 5.429, 19.982], [1.364, 8.923, 22.093], [0.344, 5.775, 18.37], [10.425, 1.921, 23.622], [0.35, 9.114, 18.328], [9.732, 6.255, 16.448], [2.733, 8.926, 23.568], [2.731, 5.428, 23.57], [4.027, 0.172, 23.198], [7.878, 3.568, 19.472], [2.82, 2.32, 16.377], [2.672, 3.649, 19.425], [1.721, 7.284, 17.966], [1.258, 4.054, 17.848], [6.162, 9.064, 15.611], [3.077, 0.268, 19.424], [2.777, 7.173, 21.611], [1.576, 9.002, 19.981], [5.172, 5.421, 23.621], [6.402, 3.538, 18.017], [7.982, 5.424, 23.575], [6.951, 1.825, 20.029], [4.602, 0.083, 15.199], [0.247, 3.674, 21.809], [7.118, 8.846, 19.84], [0.248, 7.174, 21.808], [10.426, 8.923, 23.621], [9.278, 7.173, 23.201], [7.464, 0.55, 17.286], [0.311, 2.022, 16.11], [5.434, 5.315, 18.351], [6.65, 6.3, 15.221], [4.779, 2.309, 17.237], [4.026, 3.671, 23.199], [8.027, 0.173, 21.616], [9.914, 7.5, 19.176], [7.984, 1.925, 23.576], [8.029, 7.172, 21.617], [8.787, 2.146, 16.463], [4.065, 5.691, 19.695], [6.615, 1.924, 22.101], [3.935, 4.139, 17.705], [4.34, 0.302, 17.208], [1.274, 7.332, 14.544], [2.777, 0.174, 21.612], [5.499, 0.174, 21.809], [9.28, 0.172, 23.2], [0.248, 0.173, 21.805], [1.362, 5.425, 22.095], [3.0, 7.421, 19.559], [5.174, 1.922, 23.626], [6.615, 8.923, 22.098], [7.868, 0.159, 19.344], [5.501, 7.172, 21.808], [9.277, 3.672, 23.202], [7.983, 8.926, 23.574], [8.04, 7.042, 19.465], [2.775, 3.674, 21.614], [10.424, 5.424, 23.623], [2.375, 5.959, 12.436], [8.687, 8.844, 17.393], [2.175, 5.826, 14.149], [5.469, 1.804, 15.392], [5.145, 7.38, 12.96], [1.481, 3.46, 16.211], [8.049, 5.629, 16.254], [5.014, 7.086, 15.412], [1.733, 0.933, 16.354], [8.767, 8.322, 14.853], [4.76, 6.901, 17.147], [0.578, 9.019, 16.184], [3.872, 5.87, 14.825], [2.021, 8.846, 15.108], [10.261, 7.591, 15.463], [7.925, 9.566, 15.933], [8.605, 0.497, 15.088], [2.451, 0.045, 15.013], [9.02, 2.425, 18.373], [9.18, 5.13, 19.27], [1.41, 4.552, 14.939], [3.75, 8.467, 15.204], [8.299, 3.937, 15.945]]}, "run_times": ["melt and quench of 2 cells with the learned potential PET-MAD, 64 runs (167 atoms): 2,477 to 5,431 s each on 4 vCPUs (AMD EPYC, Intel Xeon).", "r²SCAN relaxation, 128 runs (167 atoms): 90 to 1,024 s each on 16 vCPUs (AMD EPYC, Intel Xeon).", "HSE06 single point, 4 runs (167 atoms): 403 to 511 s each on 16 vCPUs (AMD EPYC)."]}